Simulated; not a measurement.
{"formula": "Mg5Te4S", "space_group": "I-4m2", "property": "Pockels effect", "method": {"name": "r²SCAN perturbation theory for χ⁽²⁾, the Raman tensors and the Born charges, and r²SCAN+rVV10 finite displacements for the vibrations at Γ, in a clamped cell at 0 K and at low optical frequency", "program": "The DFT code, with our own scripts for combining those by Veithen, Gonze and Ghosez's formula", "known_error": "In our tests on ten bulk crystals with gaps over 1.5 eV in r²SCAN, a main entry was typically 16% from the measured one and 0.6 to 1.3 times it, but three or four times off against films of AlN and GaN, and other entries were rougher."}, "notes": ["r is in Voigt's notation, with x, y and z along a, b and c. Symmetry gives the entries that aren't listed, and all change sign in the inverted crystal.", "Each largest value is over all polarisations of the light and directions of the field. The field's sense, which isn't given, is the one that makes r positive, and its parts' signs follow that.", "A field E changes the refractive index n by −n³rE/2.", "The values leave out spin–orbit coupling.", "The remaining notes are on the crystal's structure and ground state.", "The gap in r²SCAN+rVV10 is typically 20 to 30% too narrow, by our tests.", "With spin–orbit coupling a gap in r²SCAN+rVV10 is usually too narrow, so it needn't be nearer the real one than the gap without."], "structure": {"cell": {"a": 4.467, "c": 30.93}, "sites": [["Mg", "2a", 0, 0, 0], ["Mg", "4e", 0, 0, 0.2126], ["Mg", "4e", 0, 0, 0.3932], ["Te", "4f", 0, 0.5, 0.0534], ["Te", "4f", 0, 0.5, 0.6599], ["S", "2c", 0, 0.5, 0.25]], "relaxed_in": "r²SCAN+rVV10", "starting_structure": "a calculated one, made by putting other elements into a structure from the Materials Project or the Crystallography Open Database and relaxing it with the learned potential PET-OMat"}, "values": {"largest_r_pm_per_V": 0.89, "largest_n3r_pm_per_V": 9.44, "largest_n3r_over_the_permittivity_along_the_field_pm_per_V": 1.3, "of_the_largest_r": {"light_polarised": "at θ = 59° from z and φ = 0° from x", "field": "at θ = 47° from z and φ = 0° from x", "electrons_part_pm_per_V": 1.47, "ions_part_pm_per_V": -0.58, "clamped_permittivity_along_the_field": 7.28, "vibrations_that_give_most": [{"frequency_cm-1": 253, "part_pm_per_V": -0.23, "kinetic_energy": "79% on Mg and 12% on Te"}, {"frequency_cm-1": 244, "part_pm_per_V": -0.13, "kinetic_energy": "84% on Mg and 16% on Te"}, {"frequency_cm-1": 301, "part_pm_per_V": -0.1, "kinetic_energy": "51% on S and 49% on Mg"}]}, "r_pm_per_V": {"r13": 0.83, "r51": 0.73}, "electrons_parts_pm_per_V": {"r13": 1.29, "r51": 1.27}, "ions_parts_pm_per_V": {"r13": -0.46, "r51": -0.54}, "refractive_indices_for_light_polarised": {"across c": 2.194, "along c": 2.208}}, "ground_state": {"method": "r²SCAN+rVV10", "program": "dft", "energy_above_hull_meV_per_atom": 38, "magnetic_order": "none"}, "notes_on_the_results": {"notes": ["The electrons' response keeps r²SCAN's own gap, which is about 2.8 eV on its k-mesh, though a mesh can miss the band edges. The cell is clamped, as above its acoustic resonances, so the part that a piezoelectric strain adds is left out.", "The product n³r is largest for about the same light and field as r.", "The ratio of n³r to the clamped permittivity along the field is largest for about the same light and field as r."]}, "run_times": {"this_property": ["r²SCAN DFPT Raman tensors and χ⁽²⁾ with their ground state (10 atoms, 25 k-points, 200-point k-mesh for the density and further k-points of its own for the field's response): 2.7 min on 16 vCPUs (AMD EPYC).", "r²SCAN+rVV10 finite-difference Γ-point phonons with their ground state (10 atoms, 49 k-points): 68 s on 16 vCPUs (AMD EPYC).", "r²SCAN DFPT permittivity and Born charges with their ground state (10 atoms, 49 k-points, further k-points of its own for the field's response): 19 s on 16 vCPUs (AMD EPYC).", "Together these used 66 vCPU-minutes."]}}